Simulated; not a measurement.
{"formula": "LaIrIn4", "space_group": "Pmma", "property": "relaxed structure and formation energy", "method": {"name": "r²SCAN", "program": "dft", "known_error": "On alloys and other crystals with few anions or none in our tests, it missed measured formation enthalpies by 0.05 eV per atom and volumes by 1.5% on average. Its competing phases and elements may have used any of our builds. Put on one zero, their energies agreed within 0.13 meV per atom in nine of ten, but about one magnetic run in fifty ended in another state."}, "notes": ["A learned potential took the relaxation's first steps, and DFT finished it. No distortion of lower symmetry was looked for, except any that an order of spins or orbitals brings, so the crystal may be unstable against one.", "The values with spin–orbit coupling rest on a further run, with no atom moved. All the others leave it out.", "The hull is built from a list of measured and predicted phases of these elements, in the same method. Most of those were relaxed by a learned potential and then loosely by DFT, which in a few left the potential's cell as it was.", "In our tests the cohesive energies of 22 transition metals missed by 0.4 eV per atom on average, and a compound carries its elements' errors in proportion.", "The states at the Fermi level are averaged over about 0.1 eV.", "A label such as In1 counts that element's sites, in the structure's order.", "The formation energy is relative to double hcp La, fcc Ir and tetragonal In."], "structure": {"cell": {"a": 8.455, "b": 4.455, "c": 7.519}, "sites": [["La", "2e", 0.25, 0, 0.3901], ["Ir", "2e", 0.25, 0, 0.7943], ["In", "2a", 0, 0, 0], ["In", "2f", 0.25, 0.5, 0.0566], ["In", "4j", 0.0643, 0.5, 0.6866]], "relaxed_in": "r²SCAN", "before_relaxation": {"source": "a calculated one from the Alexandria database", "space_group": "Pmma", "cell": {"a": 8.49, "b": 4.491, "c": 7.556}, "sites": [["La", "2e", 0.25, 0, 0.3895], ["Ir", "2e", 0.25, 0, 0.7907], ["In", "2a", 0, 0, 0], ["In", "2f", 0.25, 0.5, 0.0577], ["In", "4j", 0.0634, 0.5, 0.6854]]}}, "values": {"formation_energy_eV_per_atom": -0.543, "energy_above_hull_meV_per_atom": 30, "cohesive_energy_eV_per_atom": 3.99, "band_gap_eV": 0.0, "states_at_fermi_level_per_eV_per_atom": 0.26, "unenhanced_sommerfeld_coefficient_mJ_per_K2_per_mol_of_atoms": 0.62, "density_g_per_cm3": 9.27, "volume_Å3_per_atom": 23.6, "magnetic_order": "none", "formation_energy_with_spin_orbit_eV_per_atom": -0.541, "band_gap_with_spin_orbit_eV": 0.0, "states_at_fermi_level_with_spin_orbit_per_eV_per_atom": 0.29, "dimensions_of_bonding": 3, "is_polar": false, "nearest_neighbours_Å": {"Ir–In": 2.62, "La–Ir": 3.04}, "neighbours": {"La": "1 Ir at 3.04 Å and 12 In (2 at 3.35, 8 at 3.52 and 2 at 3.62 Å)", "Ir": "8 In (2 at 2.62, 4 at 2.84 and 2 at 2.98 Å) and 1 La at 3.04 Å", "In1": "2 Ir at 2.62 Å (180° apart), 8 In (4 at 3.10 and 4 at 3.29 Å) and 2 La at 3.62 Å [cuboctahedron]", "In2": "2 Ir at 2.98 Å, 8 In (4 at 3.10, 2 at 3.19 and 2 at 3.28 Å) and 2 La at 3.35 Å [distorted cuboctahedron]", "In3": "2 Ir at 2.84 Å, 6 In at 3.01 to 3.29 Å and 4 La at 3.52 Å"}, "lowest_mixture_of_other_formulas": [{"formula": "LaIrIn5", "space_group": "P4/mmm", "share_of_atoms": 0.778, "formation_energy_eV_per_atom": -0.533, "structure_is_from": "the Materials Project"}, {"formula": "LaIrIn2", "space_group": "Cmcm", "share_of_atoms": 0.222, "formation_energy_eV_per_atom": -0.701, "structure_is_from": "the Materials Project"}], "energy_above_that_mixture_meV_per_atom": 27}, "notes_on_the_results": {"notes": ["The crystal lies 30 meV per atom above another structure of this formula, one from Alexandria in space group Cmcm. That structure has a formation energy of −0.574 eV per atom and 23.9 Å³ per atom, and is listed with 12 atoms in its primitive cell. On its own mesh of k-points, that structure's gap is zero in r²SCAN.", "No lower state came from starting with parallel or opposed spins.", "It has no gap, as the valence and conduction bands overlap, by at least 0.65 eV.", "With spin–orbit coupling it has no gap, as the valence and conduction bands overlap by at least 0.53 eV. Without it there is none, as they overlap by at least 0.65 eV. The two overlaps come from different k-points, so a change in them needn't all be the coupling's."]}, "run_times": {"relaxation_and_ground_state": ["The learned potential PET-MAD, first guess at the structure, which DFT may not use (12 atoms): 12 s on 4 vCPUs (Intel Xeon).", "r²SCAN single point, 6 runs (12 atoms): from 11 s (128 k-points, light settings) to 25 s (128 k-points, spin-polarised, light settings) on 4 vCPUs (AMD EPYC), summing to 1.8 min.", "r²SCAN single point, 5 runs: from 12 s (12 atoms, 320 k-points) to 41 s (24 atoms, 64 k-points, spin-polarised, light settings) on 16 vCPUs, summing to 1.8 min.", "r²SCAN relaxation (12 atoms, 144 k-points, 5 steps): 9 s on 16 vCPUs (AMD EPYC).", "r²SCAN single point with band energies, 2 runs (12 atoms, 168 k-points): 14 s (bands at 170 k-points) and 21 s (bands at 471 k-points) on 16 vCPUs (AMD EPYC).", "r²SCAN single point with band energies, 2 runs (12 atoms, 168 k-points): 17 s (bands at 20 k-points) and 19 s (bands at 27 k-points) on 4 vCPUs (AMD EPYC).", "r²SCAN single point with density of states (12 atoms, 72 k-points, 576-point k-mesh for the density of states): 11 s on 16 vCPUs (AMD EPYC).", "r²SCAN+SOC single point with density of states (12 atoms, 72 k-points, 576-point k-mesh for the density of states): 35 s on 16 vCPUs (AMD EPYC).", "r²SCAN+SOC single point with band energies (12 atoms, 72 k-points, bands at 16 k-points): 16 s on 16 vCPUs (AMD EPYC).", "Together these used 68 vCPU-minutes."]}}